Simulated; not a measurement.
{"formula": "Ba3Ti2O7", "space_group": "Fmm2", "property": "large polarons", "method": {"name": "r²SCAN, by Fröhlich's model and Feynman's solution of it, from the band masses, the Born charges and the vibrations at Γ", "program": "dft", "known_error": "In our tests on six simple semiconductors and halides, the electrons' coupling lay within 20% of the value that follows from measurements in five (listed by Devreese, arXiv:cond-mat/0004497) and was half of it in CuCl (whose measured phonon we took from memory), and holes, edges of d or f bands and compounds of Pb, Bi or Po weren't tested."}, "notes": ["Masses are in electron masses, at the polar phonons' energy from each band edge, and α is the Fröhlich coupling. The model leaves out short-range forces, which can trap a carrier whatever its α.", "Here k is in the reciprocal vectors of the cell that is given.", "The remaining notes are on the crystal's structure and ground state.", "The gap in r²SCAN is typically 20 to 30% too narrow, by our tests."], "values": {"electron_frohlich_coupling": 3.26, "electron_polaron_binding_meV": 255, "electron_polaron_mass_m_e": 3.9, "hole_frohlich_coupling": null, "hole_polaron_binding_meV": null, "hole_polaron_mass_m_e": null, "mean_longitudinal_polar_phonon_meV": 75}, "structure": {"cell": {"a": 5.697, "b": 21.234, "c": 5.714}, "sites": [["Ba", "4a", 0, 0, 0], ["Ba", "8c", 0, 0.1835, 0.0013], ["Ti", "8c", 0, 0.0949, 0.4881], ["O", "4a", 0, 0, 0.515], ["O", "8c", 0, 0.1861, 0.5145], ["O", "16e", 0.2449, 0.0945, 0.266]], "relaxed_in": "r²SCAN", "starting_structure": "a calculated one from the Materials Project"}, "ground_state": {"method": "r²SCAN", "program": "dft", "energy_above_hull_meV_per_atom": 5, "magnetic_order": "none"}, "notes_on_the_results": {"notes": ["ε∞ is 4.87 and ε₀ is 35.7, and 1/ε∞ − 1/ε₀, as a mean over directions, is 0.176. The longitudinal polar modes that screen most lie between 61 and 81 meV.", "Electrons, at the zone-boundary point k = (0, 1, 0): the conductivity mass is 1.3, and α uses ⟨√m⟩² = 1.9, over 2 bands. Summed over the polar modes, α is 3.26, and with a mean phonon of 75 meV the length √(ħ/2mω) is 5.2 Å. The polaron is bound by 255 meV, and its mass is 3.9. With the band's anisotropy, the coupling adds to the polaron's mass, to first order, as α = 4.62 would in a round band. The bands' mixing, which is left out, would make the polaron heavier. By direction and band, the masses run from about 0.71 to 100 or more, so one mass stands for them only roughly. So heavy a carrier, with so short a length, may really be a small polaron, which this model doesn't describe.", "Holes, at the zone-boundary point k = (0, 0, 1): the conductivity mass is 3.6, and α uses ⟨√m⟩² = 2.9. Summed over the polar modes, α is 4.06, and with a mean phonon of 75 meV the length √(ħ/2mω) is 4.2 Å. The polaron is bound by 322 meV, and its mass is 11. With the band's anisotropy, the coupling adds to the polaron's mass, to first order, as α = 4.58 would in a round band. By direction and band, the masses run from about 1.1 to 9.3 or more, so one mass stands for them only roughly. So heavy a carrier, with so short a length, may really be a small polaron, which this model doesn't describe. Many carriers would lie further from the edge than the band was followed, so the conductivity mass and the polaron's mass are rough. The band is no ellipsoid, and by a rough estimate its warping could change the polaron's mass by over a fifth. None of these numbers for the holes counts as a value, since in r²SCAN another valley at a point near k = (0.45, 0.98, 0.46), or a flat stretch of the band, lies within 0.05 eV of their edge, and the model leaves that out.", "Each band within 0.12 eV of an edge is calculated out to 0.4 Å⁻¹ from it, and interpolated smoothly between the calculated directions. The conductivity mass is from the carriers' mean squared speed in those bands, by Boltzmann's weights. Their kT is set to two fifths of the phonons' energy, so that a parabolic band's current would be carried at that energy.", "For the coupling and the range of masses, a band is taken as a parabola in each direction, which understates α and the polaron's mass where it flattens further out. Where it doesn't reach the phonons' energy, the parabola is fitted where it comes nearest to that, and is rough. In the coupling, a split-off band counts by its Boltzmann factor at 300 K, or is left out if it's over 0.04 eV away and flat in some direction. A polaron's mass is the conductivity mass times the factor that Feynman's whole solution gives for the ellipsoid that best fits its band."]}, "run_times": {"this_property": ["r²SCAN DFPT Γ-point phonons, permittivity and Born charges with their ground state (12 atoms, 96 k-points, 192-point k-mesh for the field's response in a reduced basis): 5.5 min on 16 vCPUs (AMD EPYC).", "r²SCAN single point with band energies, 6 runs (12 atoms, 64 k-points): from 12 s (bands at 21 k-points) to 95 s (bands at 169 k-points) on 4 vCPUs, summing to 3.0 min.", "Together these used 1.7 vCPU-hours."]}}